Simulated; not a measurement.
{"formula": "Tb2Cu(SO4)2(OH)4", "space_group": "P2_1/c", "property": "altermagnetism and spin splitting", "method": {"name": "r²SCAN+U (U = 3 eV on Cu)", "program": "our DFT code", "known_error": "Its classing of a given order agreed with a second analysis for all 137 antiferromagnets in our tests, and r²SCAN overstated the largest splitting by 40% in the one metal that we set against photoemission (Yang et al., arXiv:2405.12575)."}, "notes": ["These values belong to the calculated collinear order, which may well not be the real one, and another order would have others.", "The class leaves out the moments of the 4f electrons that are held in the core, and so holds only while those have no order of their own.", "The remaining notes are on the crystal's structure and ground state.", "Tb is calculated as trivalent, with its 4f electrons held in the core, so their moment and levels are left out. Its PAW file is pslibrary's, regenerated with an added f projector that was set by agreement with VASP.", "Tb's filled 4f level can really lie above the anions' bands, and narrow the gap greatly.", "In our tests on ten oxides and oxychlorides of divalent Cu, the gap in r²SCAN with a U missed measured ones by 0.4 eV on average, and was from 1.0 too narrow to 0.4 too wide.", "r²SCAN+U can choose the wrong magnetic order, or give one to a crystal that really has none."], "caution": "Some of these results are doubtful; see the notes after them.", "structure": {"cell": {"a": 6.273, "b": 6.671, "c": 10.724, "beta": 98.17}, "sites": [["Tb", "4e", 0.0763, 0.0074, 0.3188], ["Cu", "2a", 0, 0, 0], ["H", "4e", 0.2497, 0.7139, 0.6238], ["H", "4e", 0.2736, 0.6207, 0.3868], ["S", "4e", 0.361, 0.1701, 0.629], ["O", "4e", 0.1046, 0.6826, 0.6376], ["O", "4e", 0.1219, 0.6573, 0.373], ["O", "4e", 0.1958, 0.0575, 0.5404], ["O", "4e", 0.2505, 0.1937, 0.744], ["O", "4e", 0.4102, 0.1387, 0.076], ["O", "4e", 0.449, 0.5426, 0.8391]], "relaxed_in": "r²SCAN+U (U = 3 eV on Cu)", "starting_structure": "a measured one from the Crystallography Open Database"}, "values": {"is_altermagnet_without_4f_moments": true, "largest_spin_moment_within_a_sphere_without_4f_moments_μB": 0.71, "wave_type": "d", "mean_splitting_in_the_top_1_eV_of_filled_states_eV": 0.011, "mean_splitting_in_the_bottom_1_eV_of_empty_states_eV": 0.006, "largest_splitting_in_those_filled_states_eV": 0.051, "is_clearly_below_other_sorts_of_order": false, "best_other_order_less_best_altermagnet_meV_per_magnetic_atom": 0.0}, "ground_state": {"method": "r²SCAN+U", "program": "our DFT code", "energy_above_hull_meV_per_atom": 0, "magnetic_order_without_4f_moments": "antiferromagnetic"}, "notes_on_the_results": {"notes": ["In the calculated order, spins are parallel out to 6.27 Å, and opposed in all of the Cu–Cu pairs at 6.31 Å and in none at 6.67 Å. The real crystal's pattern can be another.", "It is an altermagnet, of d-wave type. No translation or inversion takes one spin's atoms to the other's, but a twofold screw rotation does. So the two spins' bands are split, with a sign that changes across two surfaces through Γ. Of the orders that were searched, the best that isn't an altermagnet lies within 0.5 meV per Cu of it, which is too close to rank. That compares the best order of each sort on the structure and k-points of the search's rougher runs, and so leaves out what each gains by relaxing. An order that alternates from cell to cell is no altermagnet. For each of the 7 distinct ways to double the cell, the one that is most like this order was also run, with no atom moved from this order's own relaxed structure. The lowest of those, which alternates across the (100) planes, lies within 0.5 meV per Cu of it, which is too close to rank. The energy that is given for the best other order counts the lowest of the doubled cells too.", "The splittings leave out spin–orbit coupling, and are between each band and the same band of the other spin at its k-point. A mean splitting is over a mesh of 251 k-points that is skewed to keep off the planes where symmetry allows no splitting. The largest splitting found in the top 1 eV of the filled states is 0.051 eV, between −1.02 and −0.97 eV from the valence top, at a point near k = (0.25, 0.16, 0.05). Bands are paired in order of energy, which understates a splitting where they cross. Here k is in the reciprocal axes of the conventional cell."]}, "run_times": {"this_property": ["Our DFT code, r²SCAN+U single point with band energies (42 atoms, 90 k-points, bands at 125 k-points, spin-polarised): 97 s on 16 vCPUs (AMD EPYC).", "Our DFT code, r²SCAN+U single point, 8 runs (spin-polarised): from 40 s (42 atoms, 64 k-points) to 94 s (84 atoms, 32 k-points) on 16 vCPUs (AMD EPYC), summing to 9.1 min.", "Together these used 2.8 vCPU-hours."]}}